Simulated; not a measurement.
{"formula": "CdTe", "space_group": "F-43m", "property": "the elastic constants, and the bulk, shear and Young's moduli", "method": {"name": "small strains, starting from the crystal as relaxed in RPBE", "program": "our DFT code", "run_in": "RPBE", "as_run": ["Our DFT code strained the relaxed crystal, in RPBE."], "in_general": "The cell is strained slightly along each independent direction, its atoms are relaxed, and the elastic constants are read from the stresses, in the ground state's own method and magnetic order. The moduli are Hill's means for a dense polycrystal at 0 K. They say how a perfect crystal gives at first, and nothing of when it yields or breaks. Our DFT code, VASP or ABINIT gives the forces and stresses, and our own scripts fit the constants to them. Outside our DFT code they also relax the atoms, and they correct VASP's stress for its cutoff."}, "notes": ["Our DFT code strained the relaxed crystal, in RPBE."], "structure": {"cell": {"a": 6.719}, "sites": [["Cd", "4a", 0, 0, 0], ["Te", "4c", 0.25, 0.25, 0.25]], "relaxed_in": "RPBE", "starting_structure": "a measured one from the Crystallography Open Database"}, "values": {"bulk_modulus_in_GPa": 30, "shear_modulus_in_GPa": 13, "Young's_modulus_in_GPa": 34}, "notes_on_the_results": {"notes": ["Elastic constants in GPa (atoms relaxed under strains of about 1%): C₁₁ = 41.1, C₁₂ = 24.9, C₄₄ = 17.5.", "A polycrystal, by Hill's mean: bulk modulus 30.3 GPa, shear modulus 12.8 GPa, Young's modulus 33.7 GPa, Poisson's ratio 0.31."]}, "run_times": {"this_calculation": ["Our DFT code, RPBE relaxation in a fixed cell for the elastic constants, 2 runs (2 atoms, 9×9×9 k-mesh): 10 s (2 steps) and 11 s (3 steps) on 4 vCPUs (Intel Xeon)."]}}